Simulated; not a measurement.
{"formula": "CsUF5", "space_group": "Imma", "property": "Bader charges", "method": {"name": "r²SCAN+U (U = 1 eV on uranium), with Bader's analysis of the density", "program": "our DFT code", "known_error": "In our tests on over 100 crystals, our DFT code's and VASP's mean charges of an element differed by 0.01 e in the median, and by about 0.3 e at most, in perchlorates, where our DFT code's match a calculation with all the electrons."}, "notes": ["A Bader charge is not an oxidation state: in a salt it's usually smaller, and in an alloy it also counts how the atoms share the space.", "Our own script averages the atoms' charges, and gives any maximum of the density on a bond between two like atoms of a non-metal or metalloid to those atoms.", "The values leave out spin–orbit coupling.", "The remaining notes are on the crystal's structure and ground state.", "The ground state's moments on uranium are the spins alone, without the orbital moments that spin–orbit coupling brings. The real moments on uranium, and their order, may be quite different, or they may vanish.", "In our tests on UO₂, CeO₂ and CeF₃, the gap in r²SCAN+U was about 1 to 3 eV too narrow (against the measured gaps in Chen and Kaltsoyannis, J. Phys. Chem. C 126, 11426, 2022; Lukens et al., Chemical Science, 2023; and Itoh et al., Journal of Luminescence, 2009).", "With spin–orbit coupling a gap in r²SCAN+U is usually too narrow, so it needn't be nearer the real one than the gap without.", "r²SCAN+U can choose the wrong magnetic order, or give one to a crystal that really has none."], "caution": "The crystal's structure or ground state is in some doubt; see the notes after the results.", "values": {"mean_charges_e": {"Cs": 0.95, "U": 2.83, "F": -0.76}, "mean_basin_volumes_Å3": {"Cs": 37.2, "U": 17.9, "F": 18.5}}, "structure": {"cell": {"a": 8.717, "b": 8.893, "c": 8.613}, "sites": [["Cs", "4e", 0, 0.25, 0.4752], ["U", "4a", 0, 0, 0], ["F", "4e", 0, 0.25, 0.0757], ["F", "8f", 0.2454, 0, 0], ["F", "8h", 0, 0.0517, 0.7586]], "relaxed_in": "r²SCAN+U (U = 1 eV on uranium)", "starting_structure": "a calculated one from the Alexandria database"}, "ground_state": {"method": "r²SCAN+U", "program": "our DFT code", "energy_above_hull_meV_per_atom": 90, "magnetic_order": "antiferromagnetic", "kind_of_order_is_decided_in_this_method": false}, "notes_on_the_results": {"notes": ["The basins leave out 11% of the cell, where the density is under 0.001 electrons per bohr³.", "The remaining notes are on the crystal's structure and ground state.", "The crystal lies 90 meV per atom above another structure of this formula, one built by analogy with a form of CsTbF₅, in space group Cmce.", "The magnetic order is undecided, since the lowest states are too close to rank with confidence.", "An order of the f orbitals strains the crystal by up to 0.2% and shifts atoms by up to 0.03 Å, which is averaged out in the structure that is given."]}, "run_times": {"this_property": ["Our DFT code, r²SCAN+U single point with Bader charges (14 atoms, 108 k-points, spin-polarised): 78 s on 16 vCPUs (Intel Xeon)."]}}